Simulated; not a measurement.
{"series": "The ions of Ta(OH)ₙ, in the gas", "what_changes": "the number of OH ligands, n", "about": "These values are gathered from the members' own records, and the series may have further members that aren't given here. A pair of members is compared in the methods that have both. The methods disagree on it if two put it in opposite orders, each by more than any stated margin, and it's otherwise too close to tell if one is within that margin. Signs are counted likewise. A percentage is null where the mean size is within the margin. Agreement between methods doesn't show that they're right.", "quantities": [{"quantity": "the vertical ionisation energy, in eV", "methods_and_checks": ["Single points in PySCF, in a triple-zeta basis with diffuse functions (quadruple zeta for CCSD(T)), on ωB97X-D3(BJ) structures, with a shared spin–orbit shift and, unless the value is vertical, zero-point energy. A member may never have been made. The check that follows covers only the members that are marked as within it. On 24 measured vertical ionisation energies of transition metals' compounds (d⁰ and d¹⁰ halides and oxides, metallocenes and two carbonyls), ωB97M-V is off by a mean of 0.22 eV (2.3%), which passes the limit of 5% that was set beforehand, as do its trends."], "members": [{"member": "Ta(OH)", "note": "In the reference determinant of CCSD(T), Ta(OH) is a mixture of spins (⟨S²⟩ is 2.20, against 2.00 for a pure triplet), which makes CCSD(T) and B2GP-PLYP-D3(BJ) less sure.", "ωB97M-V": 6.98, "PBE0-D3(BJ)": 6.71, "r²SCAN-D4": 6.59, "B2GP-PLYP-D3(BJ)": 6.81, "CCSD(T)": 6.97}, {"member": "Ta(OH)2", "note": "The methods disagree on the spin of Ta(OH)2: the quartet is lower in PBE0-D3(BJ), by up to 0.06 eV. The relaxed Ta(OH)2 is taken as the doublet in every method. In the reference determinant of B2GP-PLYP-D3(BJ), Ta(OH)2 is a mixture of spins (⟨S²⟩ is 1.27, against 0.75 for a pure doublet), which makes B2GP-PLYP-D3(BJ) less sure.", "ωB97M-V": 7.32, "PBE0-D3(BJ)": 7.09, "r²SCAN-D4": 7.11, "B2GP-PLYP-D3(BJ)": 7.09, "CCSD(T)": 7.2}, {"member": "Ta(OH)3", "ωB97M-V": 6.46, "PBE0-D3(BJ)": 6.29, "r²SCAN-D4": 6.17, "B2GP-PLYP-D3(BJ)": 6.36, "CCSD(T)": 6.44}, {"member": "Ta(OH)4", "ωB97M-V": 6.92, "PBE0-D3(BJ)": 6.88, "r²SCAN-D4": 6.8, "B2GP-PLYP-D3(BJ)": 6.76, "CCSD(T)": 6.81}], "agreement": {"margin": 0.05, "all methods": {"on_each_member's_sign": {"agree": 4, "disagree": 0}, "on_each_pair's_order": {"agree": 5, "disagree": 1}}, "PBE0-D3(BJ) against ωB97M-V": {"on_each_member's_sign": {"agree": 4, "disagree": 0}, "on_each_pair's_order": {"agree": 5, "disagree": 1}, "mean_difference": -0.178, "mean_absolute_difference_as_percent_of_the_mean_size": 2.6, "mean_absolute_difference_in_changes_between_members_as_percent_of_their_mean_size": 28.4}, "r²SCAN-D4 against ωB97M-V": {"on_each_member's_sign": {"agree": 4, "disagree": 0}, "on_each_pair's_order": {"agree": 5, "disagree": 1}, "mean_difference": -0.253, "mean_absolute_difference_as_percent_of_the_mean_size": 3.6, "mean_absolute_difference_in_changes_between_members_as_percent_of_their_mean_size": 33.7}, "B2GP-PLYP-D3(BJ) against ωB97M-V": {"on_each_member's_sign": {"agree": 4, "disagree": 0}, "on_each_pair's_order": {"agree": 5, "disagree": 0, "too_close_to_tell": 1}, "mean_difference": -0.165, "mean_absolute_difference_as_percent_of_the_mean_size": 2.4, "mean_absolute_difference_in_changes_between_members_as_percent_of_their_mean_size": 15.2}, "CCSD(T) against ωB97M-V": {"on_each_member's_sign": {"agree": 4, "disagree": 0}, "on_each_pair's_order": {"agree": 6, "disagree": 0}, "mean_difference": -0.065, "mean_absolute_difference_as_percent_of_the_mean_size": 0.9, "mean_absolute_difference_in_changes_between_members_as_percent_of_their_mean_size": 15.9}}}, {"quantity": "the adiabatic ionisation energy, in eV", "methods_and_checks": ["Single points in PySCF, in a triple-zeta basis with diffuse functions (quadruple zeta for CCSD(T)), on ωB97X-D3(BJ) structures, with a shared spin–orbit shift and, unless the value is vertical, zero-point energy. A member may never have been made. Each ion has the lowest form that any start reached. Other isomers weren't searched for, and may lie lower. The check that follows covers only the members that are marked as within it. On 23 measured adiabatic ionisation energies of transition metals' compounds (small oxides, carbonyls, Cp compounds and three monofluorides), ωB97M-V is off by a mean of 0.22 eV (2.9%), which passes the limit of 5% that was set beforehand, as do its trends."], "members": [{"member": "Ta(OH)", "note": "In the reference determinant of CCSD(T), Ta(OH) is a mixture of spins (⟨S²⟩ is 2.20, against 2.00 for a pure triplet), which makes CCSD(T) and B2GP-PLYP-D3(BJ) less sure. The doublet of Ta(OH)⁺ lies too close to its quartet to be sure of its spin.", "ωB97M-V": 6.95, "PBE0-D3(BJ)": 6.66, "r²SCAN-D4": 6.55, "B2GP-PLYP-D3(BJ)": 6.78, "CCSD(T)": 6.95}, {"member": "Ta(OH)2", "note": "The methods disagree on the spin of Ta(OH)2: the quartet is lower in PBE0-D3(BJ), by up to 0.06 eV. The relaxed Ta(OH)2 is taken as the doublet in every method. In the reference determinant of B2GP-PLYP-D3(BJ), Ta(OH)2 is a mixture of spins (⟨S²⟩ is 1.27, against 0.75 for a pure doublet), which makes B2GP-PLYP-D3(BJ) less sure. Its own record has more doubts.", "ωB97M-V": 7.09, "PBE0-D3(BJ)": 6.86, "r²SCAN-D4": 6.88, "B2GP-PLYP-D3(BJ)": 6.93, "CCSD(T)": 7.08}, {"member": "Ta(OH)3", "ωB97M-V": 6.34, "PBE0-D3(BJ)": 6.17, "r²SCAN-D4": 6.07, "B2GP-PLYP-D3(BJ)": 6.25, "CCSD(T)": 6.36}, {"member": "Ta(OH)4", "ωB97M-V": 5.19, "PBE0-D3(BJ)": 5.18, "r²SCAN-D4": 5.2, "B2GP-PLYP-D3(BJ)": 5.09, "CCSD(T)": 5.19}], "agreement": {"margin": 0.05, "all methods": {"on_each_member's_sign": {"agree": 4, "disagree": 0}, "on_each_pair's_order": {"agree": 6, "disagree": 0}}, "PBE0-D3(BJ) against ωB97M-V": {"on_each_member's_sign": {"agree": 4, "disagree": 0}, "on_each_pair's_order": {"agree": 6, "disagree": 0}, "mean_difference": -0.175, "mean_absolute_difference_as_percent_of_the_mean_size": 2.7, "mean_absolute_difference_in_changes_between_members_as_percent_of_their_mean_size": 14.3}, "r²SCAN-D4 against ωB97M-V": {"on_each_member's_sign": {"agree": 4, "disagree": 0}, "on_each_pair's_order": {"agree": 6, "disagree": 0}, "mean_difference": -0.218, "mean_absolute_difference_as_percent_of_the_mean_size": 3.5, "mean_absolute_difference_in_changes_between_members_as_percent_of_their_mean_size": 20.4}, "B2GP-PLYP-D3(BJ) against ωB97M-V": {"on_each_member's_sign": {"agree": 4, "disagree": 0}, "on_each_pair's_order": {"agree": 6, "disagree": 0}, "mean_difference": -0.13, "mean_absolute_difference_as_percent_of_the_mean_size": 2.0, "mean_absolute_difference_in_changes_between_members_as_percent_of_their_mean_size": 4.8}, "CCSD(T) against ωB97M-V": {"on_each_member's_sign": {"agree": 4, "disagree": 0}, "on_each_pair's_order": {"agree": 6, "disagree": 0}, "mean_difference": 0.0025, "mean_absolute_difference_as_percent_of_the_mean_size": 0.1, "mean_absolute_difference_in_changes_between_members_as_percent_of_their_mean_size": 1.4}}}, {"quantity": "the adiabatic electron affinity, in eV", "methods_and_checks": ["Single points in PySCF, in a triple-zeta basis with diffuse functions (quadruple zeta for CCSD(T)), on ωB97X-D3(BJ) structures, with a shared spin–orbit shift and, unless the value is vertical, zero-point energy. A member may never have been made. Each ion has the lowest form that any start reached. Other isomers weren't searched for, and may lie lower. The check that follows covers only the members that are marked as within it. On 36 measured adiabatic electron affinities of transition metals' compounds (mostly oxides and carbonyls, with only two halides), ωB97M-V is off by a mean of 0.20 eV (9.8%), which passes the limit of 12% that was set beforehand, as do its trends."], "members": [{"member": "Ta(OH)", "note": "In the reference determinant of CCSD(T), Ta(OH) is a mixture of spins (⟨S²⟩ is 2.20, against 2.00 for a pure triplet), which makes CCSD(T) and B2GP-PLYP-D3(BJ) less sure.", "ωB97M-V": 0.44, "PBE0-D3(BJ)": 0.59, "r²SCAN-D4": 0.69, "B2GP-PLYP-D3(BJ)": 0.44, "CCSD(T)": 0.49}, {"member": "Ta(OH)2", "note": "The methods disagree on the spin of Ta(OH)2: the quartet is lower in PBE0-D3(BJ), by up to 0.06 eV. The relaxed Ta(OH)2 is taken as the doublet in every method. In the reference determinant of B2GP-PLYP-D3(BJ), Ta(OH)2 is a mixture of spins (⟨S²⟩ is 1.27, against 0.75 for a pure doublet), which makes B2GP-PLYP-D3(BJ) less sure. Its own record has more doubts.", "ωB97M-V": 0.37, "PBE0-D3(BJ)": 0.44, "r²SCAN-D4": 0.28, "B2GP-PLYP-D3(BJ)": 0.38, "CCSD(T)": 0.48}, {"member": "Ta(OH)3", "note": "In ωB97M-V the anion lies above the neutral and a free electron, so it's at best metastable. In the reference determinant of B2GP-PLYP-D3(BJ), Ta(OH)3⁻ is a mixture of spins (⟨S²⟩ is 0.93, against 0.75 for a pure doublet), which makes B2GP-PLYP-D3(BJ) less sure.", "ωB97M-V": -0.11, "PBE0-D3(BJ)": 0.03, "r²SCAN-D4": 0.07, "B2GP-PLYP-D3(BJ)": -0.1, "CCSD(T)": 0.02}, {"member": "Ta(OH)4", "ωB97M-V": 0.76, "PBE0-D3(BJ)": 0.55, "r²SCAN-D4": 0.51, "B2GP-PLYP-D3(BJ)": 0.75, "CCSD(T)": 0.93}], "agreement": {"margin": 0.05, "all methods": {"on_each_member's_sign": {"agree": 3, "disagree": 1}, "on_each_pair's_order": {"agree": 4, "disagree": 1, "too_close_to_tell": 1}}, "PBE0-D3(BJ) against ωB97M-V": {"on_each_member's_sign": {"agree": 3, "disagree": 0, "too_close_to_tell": 1}, "on_each_pair's_order": {"agree": 5, "disagree": 0, "too_close_to_tell": 1}, "mean_difference": 0.0375, "mean_absolute_difference_as_percent_of_the_mean_size": 33.9, "mean_absolute_difference_in_changes_between_members_as_percent_of_their_mean_size": 42.9}, "r²SCAN-D4 against ωB97M-V": {"on_each_member's_sign": {"agree": 3, "disagree": 1}, "on_each_pair's_order": {"agree": 5, "disagree": 1}, "mean_difference": 0.0225, "mean_absolute_difference_as_percent_of_the_mean_size": 45.8, "mean_absolute_difference_in_changes_between_members_as_percent_of_their_mean_size": 66.0}, "B2GP-PLYP-D3(BJ) against ωB97M-V": {"on_each_member's_sign": {"agree": 4, "disagree": 0}, "on_each_pair's_order": {"agree": 6, "disagree": 0}, "mean_difference": 0.0025, "mean_absolute_difference_as_percent_of_the_mean_size": 1.8, "mean_absolute_difference_in_changes_between_members_as_percent_of_their_mean_size": 2.6}, "CCSD(T) against ωB97M-V": {"on_each_member's_sign": {"agree": 3, "disagree": 0, "too_close_to_tell": 1}, "on_each_pair's_order": {"agree": 5, "disagree": 0, "too_close_to_tell": 1}, "mean_difference": 0.115, "mean_absolute_difference_as_percent_of_the_mean_size": 27.4, "mean_absolute_difference_in_changes_between_members_as_percent_of_their_mean_size": 14.2}}}, {"quantity": "the peak of the total cross section for ionisation by electrons, in Å²", "methods_and_checks": ["The binary-encounter-Bethe (BEB) model, on PySCF's Hartree–Fock orbitals with its threshold moved to DFT's ionisation energy, or on G₀W₀'s levels from ωB97X-D3(BJ). Both have core potentials beyond Ne. On 1 measured peak cross section of a transition metal's compound, BEB on Hartree–Fock's levels is off by 0.30 Å² (2.0%), but that is too few to judge."], "members": [{"member": "Ta(OH)", "note": "In the reference determinant of CCSD(T), Ta(OH) is a mixture of spins (⟨S²⟩ is 2.20, against 2.00 for a pure triplet), which makes CCSD(T) and B2GP-PLYP-D3(BJ) less sure.", "BEB on Hartree–Fock's levels": 7.76, "BEB on G₀W₀'s levels": 9.46}, {"member": "Ta(OH)2", "note": "The methods disagree on the spin of Ta(OH)2: the quartet is lower in PBE0-D3(BJ), by up to 0.06 eV. The relaxed Ta(OH)2 is taken as the doublet in every method. In the reference determinant of B2GP-PLYP-D3(BJ), Ta(OH)2 is a mixture of spins (⟨S²⟩ is 1.27, against 0.75 for a pure doublet), which makes B2GP-PLYP-D3(BJ) less sure.", "BEB on Hartree–Fock's levels": 8.96, "BEB on G₀W₀'s levels": 10.5}, {"member": "Ta(OH)3", "BEB on Hartree–Fock's levels": 10.6, "BEB on G₀W₀'s levels": 12.5}, {"member": "Ta(OH)4", "BEB on Hartree–Fock's levels": 11.4, "BEB on G₀W₀'s levels": 13.6}], "agreement": {"BEB on G₀W₀'s levels against BEB on Hartree–Fock's levels": {"on_each_member's_sign": {"agree": 4, "disagree": 0}, "on_each_pair's_order": {"agree": 6, "disagree": 0}, "mean_difference": 1.83, "mean_absolute_difference_as_percent_of_the_mean_size": 19.0, "mean_absolute_difference_in_changes_between_members_as_percent_of_their_mean_size": 17.4}}}, {"quantity": "the mean static electronic polarisability, in Å³", "methods_and_checks": ["ωB97M-V without its VV10 term, in PySCF, with all electrons in x2c-TZVPPall and diffuse functions. The polarisability is the electronic part alone, from the dipole in small static fields. The check that follows covers only the members that are marked as within it. On 16 measured polarisabilities (of hydrides, halides, three metallocenes and OsO4), ωB97M-V is off by a mean of 0.31 Å³ (3.6%), which passes the limit of 6% that was set beforehand, as do its trends."], "members": [{"member": "Ta(OH)", "note": "In the reference determinant of CCSD(T), Ta(OH) is a mixture of spins (⟨S²⟩ is 2.20, against 2.00 for a pure triplet), which makes CCSD(T) and B2GP-PLYP-D3(BJ) less sure.", "ωB97M-V": 12.4}, {"member": "Ta(OH)2", "note": "The methods disagree on the spin of Ta(OH)2: the quartet is lower in PBE0-D3(BJ), by up to 0.06 eV. The relaxed Ta(OH)2 is taken as the doublet in every method. In the reference determinant of B2GP-PLYP-D3(BJ), Ta(OH)2 is a mixture of spins (⟨S²⟩ is 1.27, against 0.75 for a pure doublet), which makes B2GP-PLYP-D3(BJ) less sure.", "ωB97M-V": 10.2}, {"member": "Ta(OH)3", "ωB97M-V": 10.4}, {"member": "Ta(OH)4", "ωB97M-V": 9.31}]}]}